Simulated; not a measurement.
{"formula": "BaRu0.5Cr1.5As2", "space_group": "I4/mmm", "property": "random alloy", "of": {"alloy": "Ba(Ru1-xCrx)2As2", "x": 0.75}, "method": {"name": "r²SCAN on a special quasirandom cell of 50 atoms, at 0 K and without the entropy of mixing", "program": "The DFT code, and icet 4.0 for the arrangement", "known_error": "We have no test on such alloys, and in our tests on eight alloys of two metals, the mixing energy missed the measured or fitted one by 17 meV per atom on average, and by 48 in Cu–Au."}, "notes": ["In our tests on metals, r²SCAN made strong magnets' moments 14% too large on average, and gave moments to many that have no magnetic order, which can also shift a mixing energy.", "Without a U, r²SCAN's gap in a compound with moments on an open d shell can be several times too narrow, or missing.", "Spin–orbit coupling is left out, though it is strong on Ru, and can change or remove the moments, and with them the order and any gap.", "The distances are means over each shared site's 4 nearest atoms.", "r²SCAN puts the magnetic metals Cr, Fe and Co too low in energy beside many of their compounds, so one that has been made can seem unstable, most of all where that element is among its competing phases. In our tests, the formation energies of CoSb, Co₂P, Zr₂Co, HfCo₂, FeGe, FeSi and Cr₃Si lay about 0.1 to 0.2 eV per atom above measured ones, but those of Pt's alloys with Cr or Fe (CrPt₃, FePt, FePt₃ and Fe₃Pt) lay about as far below."], "structure": {"cell": {"a": 4.135, "c": 13.062}, "sites": [["Ba", "2a", 0, 0, 0], [{"Ru": 0.25, "Cr": 0.75}, "4d", 0, 0.5, 0.25], ["As", "4e", 0, 0, 0.3576]], "relaxed_in": "r²SCAN", "starting_structure": "one between the relaxed BaRu2As2 and BaCr2As2, both begun in the structure of BaRu2As2, which is a calculated one from the Materials Project"}, "values": {"mixing_energy_meV_per_atom": 30.0, "interaction_parameter_eV_per_shared_site": 0.399, "formation_energy_eV_per_atom": -0.732, "net_spin_moment_μB_per_atom": null, "mean_sizes_of_spin_moments_in_atomic_spheres_μB": {"Cr": 3.13, "Ru": 0.31}, "density_g_per_cm3": 6.18, "volume_Å3_per_atom": 22.33, "volume_above_vegards_law_percent": 0.0, "mean_nearest_neighbour_distances_Å": {"Ru–As": 2.44, "Cr–As": 2.52}}, "ground_state": {"method": "r²SCAN", "program": "dft", "energy_above_hull_meV_per_atom": 30}, "notes_on_the_results": {"notes": ["The mixing energy takes the end members on the cell's own k-points, and would be 29.9 meV per atom with them on their usual meshes. In our tests on small cells of metals, the k-points left errors of up to 4 meV per atom in the mixing energy.", "The cell's spins were started in the antiferromagnetic order that was found for BaCr2As2. No other start was tried, so a lower state may exist, and a real alloy's spins may be disordered. The mixing energy is taken from each end member's own lowest state, which for BaRu2As2 has no moments.", "The cell's net moment of 0.14 μB per atom doesn't count as a value, since it depends on how this one arrangement shares the atoms between the two directions of spin.", "The structure is the supercell's average, in BaRu2As2's symmetry, and the atoms lie up to 0.13 Å from its sites. A learned potential took the relaxation's first steps, and DFT finished it.", "The formation energy is relative to bcc Ba, antiferromagnetic bcc Cr, hcp Ru and black As (not its usual form)."]}, "run_times": {"this_property": ["r²SCAN single point, 5 runs (5 atoms): from 6 s (288 k-points, light settings) to 17 s (800 k-points) on 4 vCPUs (AMD EPYC), summing to 55 s.", "r²SCAN relaxation (5 atoms, 400 k-points, 5 steps): 15 s on 4 vCPUs (AMD EPYC).", "r²SCAN single point with band energies (5 atoms, 400 k-points, bands at 184 k-points): 28 s on 4 vCPUs (AMD EPYC).", "The learned potential PET-OMat, first guess at the structure, which DFT may not use (5 atoms): 6 s on 4 vCPUs (AMD EPYC).", "r²SCAN single point, 11 runs: from 8 s (5 atoms, 100 k-points, spin-polarised) to 38 s (5 atoms, 900 k-points) on 4 vCPUs (AMD EPYC), summing to 2.8 min.", "r²SCAN single point, 5 runs (spin-polarised): from 7 s (10 atoms, 144 k-points, light settings) to 5.5 min (50 atoms, 90 k-points) on 16 vCPUs (AMD EPYC), summing to 7.2 min.", "r²SCAN relaxation, 6 runs (spin-polarised): from 10 s (10 atoms, 160 k-points, 3 steps) to 6.5 min (50 atoms, 40 k-points, 5 steps) on 16 vCPUs (AMD EPYC), summing to 7.7 min.", "r²SCAN single point with band energies (10 atoms, 392 k-points, bands at 121 k-points, spin-polarised): 21 s on 16 vCPUs (AMD EPYC).", "The learned potential PET-OMat, relaxations of the shaken end members, with the choice of their supercell (50 atoms): 23 s on 4 vCPUs (AMD EPYC).", "icet and the learned potential PET-OMat, search for a special quasirandom structure, and its relaxation to start DFT from (50 atoms): 29 s on 4 vCPUs (AMD EPYC).", "Together these used 4.4 vCPU-hours.", "Its runs, timed or not, include those on its pure end members."]}}